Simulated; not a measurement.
{"formula": "Rb2HgPo", "space_group": "Fm-3m", "property": "relaxed structure and formation energy", "method": {"name": "r²SCAN+rVV10", "program": "our DFT code", "known_error": "On compounds with a large volume per atom in our tests, it missed measured formation enthalpies by 0.06 eV per atom and volumes by 1.7% on average."}, "notes": ["A learned potential took the relaxation's first steps, and DFT finished it. No distortion of lower symmetry was looked for, except any that an order of spins or orbitals brings, so the crystal may be unstable against one.", "The values with spin–orbit coupling rest on a further run, with no atom moved. All the others leave it out. In our tests on six compounds, our DFT code and VASP differed by 0.01 eV per atom on average in the coupling's effect on the formation energy.", "The hull is built from a list of measured and predicted phases of these elements, in the same method. Most of those were relaxed by a learned potential and then loosely by DFT, which in a few left the potential's cell as it was.", "Without spin–orbit coupling, which lowers free atoms of Tl, Pb, Bi and Po, the cohesive energy is too high.", "The density takes Po's mass number as 209.", "Our list of phases has no other structure of this formula, so none was compared.", "Nearly all the compounds of Po from which the hull is built are copies of like elements' compounds, so a missing competing phase is likelier than usual.", "Polonium has no stable isotope, so this crystal is radioactive.", "Without spin–orbit coupling, the gap in r²SCAN+rVV10 of a compound of Pb, Bi or Po can be far wider than the real one, as it is in PbTe and Bi₂Te₃.", "With spin–orbit coupling a gap in r²SCAN+rVV10 is usually too narrow, so it needn't be nearer the real one than the gap without."], "values": {"formation_energy_eV_per_atom": -0.809, "energy_above_hull_meV_per_atom": 0, "cohesive_energy_eV_per_atom": 2.02, "band_gap_eV": 2.06, "gap_is_direct": true, "least_direct_gap_eV": 2.06, "density_g_per_cm3": 5.99, "volume_Å3_per_atom": 40.21, "magnetic_order": "none", "formation_energy_with_spin_orbit_eV_per_atom": -0.756, "band_gap_with_spin_orbit_eV": 1.44, "least_direct_gap_with_spin_orbit_eV": 1.44, "dimensions_of_bonding": 3, "is_polar": false, "nearest_neighbours_Å": {"Rb–Hg": 3.74, "Rb–Po": 3.74}, "neighbours": {"Rb": "4 Po at 3.74 Å, 4 Hg at 3.74 Å and 6 Rb at 4.32 Å", "Hg": "8 Rb at 3.74 Å [cube]", "Po": "8 Rb at 3.74 Å [cube]"}, "lowest_mixture_of_other_formulas": [{"formula": "Rb2Po", "space_group": "Pnma", "share_of_atoms": 0.62, "formation_energy_eV_per_atom": -1.068, "structure_is_by_analogy": true}, {"formula": "RbHg11", "space_group": "Pm-3m", "share_of_atoms": 0.261, "formation_energy_eV_per_atom": -0.114, "structure_is_from": "the Materials Project"}, {"formula": "Rb6HgPo4", "space_group": "P6_3mc", "share_of_atoms": 0.12, "formation_energy_eV_per_atom": -0.946, "structure_is_by_analogy": true}], "energy_above_that_mixture_meV_per_atom": -4}, "structure": {"cell": {"a": 8.633}, "sites": [["Rb", "8c", 0.25, 0.25, 0.25], ["Hg", "4a", 0, 0, 0], ["Po", "4b", 0.5, 0.5, 0.5]], "relaxed_in": "r²SCAN+rVV10", "before_relaxation": {"source": "a guess, made by putting other elements into another crystal's structure, with its cell estimated from like compounds, by learned potentials and a fit to DFT's volumes", "space_group": "Fm-3m", "cell": {"a": 8.782}, "sites": [["Rb", "8c", 0.25, 0.25, 0.25], ["Hg", "4a", 0, 0, 0], ["Po", "4b", 0.5, 0.5, 0.5]]}}, "notes_on_the_results": {"notes": ["The formation energy is relative to bcc Rb, solid Hg and simple cubic Po.", "The relaxed crystal is itself among the listed phases, one built by analogy with a form of Cs₂HgTe.", "No moments survive from a start with parallel spins.", "The band gap is direct, at L."]}, "run_times": {"relaxation_and_ground_state": ["The learned potential PET-MAD, first guess at the structure, which DFT may not use (4 atoms): 11 s on 4 vCPUs (Intel Xeon).", "Our DFT code, r²SCAN+rVV10 single point, 2 runs (4 atoms, 4×4×4 k-mesh): 4 s and 11 s (spin-polarised) on 4 vCPUs.", "Our DFT code, r²SCAN+rVV10 relaxation, 2 runs (4 atoms): 10 s (6×6×6 k-mesh, 2 steps) and 37 s (4×4×4 k-mesh, 9 steps) on 4 vCPUs (Intel Xeon).", "Our DFT code, r²SCAN+rVV10 single point with band energies, 2 runs (4 atoms, 4×4×4 k-mesh): 6 s (bands at 13 k-points) and 20 s (bands at 32 k-points) on 4 vCPUs (Intel Xeon).", "Our DFT code, r²SCAN+rVV10+SOC single point with band energies (4 atoms, 4×4×4 k-mesh, bands at 7 k-points): 20 s on 4 vCPUs (Intel Xeon).", "Our DFT code, r²SCAN+rVV10+SOC single point with band energies (4 atoms, 4×4×4 k-mesh, with a search for the band edges over many further k-points): 26 s on 16 vCPUs (Intel Xeon).", "Together these used 15 vCPU-minutes."]}}